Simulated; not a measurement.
{"formula": "Hf4InSnB2", "space_group": "P-6m2", "property": "Bader charges", "method": {"name": "r²SCAN, with Bader's analysis of the density", "program": "our DFT code", "known_error": "In our tests on over 100 crystals, our DFT code's and VASP's mean charges of an element differed by 0.01 e in the median, and by about 0.3 e at most, in perchlorates, where our DFT code's match a calculation with all the electrons."}, "notes": ["A Bader charge is not an oxidation state: in a salt it's usually smaller, and in an alloy it also counts how the atoms share the space.", "Our own script averages the atoms' charges, and gives any maximum of the density on a bond between two like atoms of a non-metal or metalloid to those atoms.", "Electrons between the atoms, as in an electride, count as an atom's unless the density has a maximum there.", "The values leave out spin–orbit coupling."], "values": {"mean_charges_e": {"Hf": 1.58, "In": -0.9, "Sn": -0.95, "B": -2.22}, "mean_basin_volumes_Å3": {"Hf": 14.7, "In": 29.8, "Sn": 29.1, "B": 16.4}}, "structure": {"cell": {"a": 3.423, "c": 14.832}, "sites": [["Hf", "2g", 0, 0, 0.3386], ["Hf", "2h", "1/3", "2/3", 0.1687], ["In", "1a", 0, 0, 0], ["Sn", "1d", "1/3", "2/3", 0.5], ["B", "2i", "2/3", "1/3", 0.2537]], "relaxed_in": "r²SCAN", "starting_structure": "a calculated one from the Open Quantum Materials Database"}, "ground_state": {"method": "r²SCAN", "program": "our DFT code", "energy_above_hull_meV_per_atom": 69, "magnetic_order": "none"}, "run_times": {"this_property": ["Our DFT code, r²SCAN single point with Bader charges (8 atoms, 900 k-points): 47 s on 4 vCPUs (AMD EPYC)."]}}